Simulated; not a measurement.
{"formula": "AsSeI", "space_group": "C2/m", "property": "relaxed structure and ground state", "method": {"name": "vdW-DF-cx", "program": "VASP 6.6.1", "in_general": "The crystal is relaxed with density functional theory in VASP, a plane-wave PAW code, using vdW-DF-cx, a nonlocal van der Waals functional, with spin. DFT starts from a learned potential's guess (PET-MAD or PET-OMat) where that lies near the starting structure, and from the starting structure too where the guess goes far. A few collinear magnetic orders are tried wherever a moment survives, and the relaxation keeps the starting symmetry unless such an order lowers it. All this is at 0 K, for perfectly ordered crystals, without zero-point energy, spin–orbit coupling or a Hubbard U. VASP gives the energies, forces and stresses, and our own optimiser moves the atoms and the cell, with the stress corrected for the finite cutoff.", "caveats": ["Spin–orbit coupling, which is left out, may narrow this gap. In our tests on 207 iodides, pooled over methods from PBE and r²SCAN to hybrids and G₀W₀, it took 0.2 eV off the gap in the median, and up to 0.5."]}, "values": {"volume_Å3_per_atom": 28.04, "density_g_per_cm3": 5.54, "formation_energy_eV_per_atom": -0.174, "band_gap_eV": 0.97, "least_direct_gap_eV": 1.08, "magnetic_order": "none"}, "structure": {"cell": {"a": 13.023, "b": 3.887, "c": 8.687, "beta": 130.07}, "sites": [["As", "4i", 0.1375, 0, 0.2702], ["Se", "4i", 0.1858, 0, 0.5935], ["I", "4i", 0.4203, 0, 0.1394]], "relaxed_in": "vdW-DF-cx", "starting_structure": "a measured one from the Crystallography Open Database", "before_relaxation": {"space_group": "P2_1/c", "cell": {"a": 8.839, "b": 4.189, "c": 12.729, "beta": 129.99}, "sites": [["As", "4e", 0.2187, 0.1378, 0.3608], ["Se", "4e", 0.0844, 0.5389, 0.1814], ["I", "4e", 0.3577, 0.0106, 0.0819]]}}, "measured": ["The calculation began from the structure of COD 1530126 (Doklady Akademii Nauk SSSR 251, 1396, 1980)."], "notes_on_the_results": {"notes": ["Relaxed AsSeI: space group C2/m, 6 atoms in the primitive cell, 28.04 Å³ per atom, 5.54 g/cm³", "The crystal began in space group P2_1/c with 12 atoms in the primitive cell, and ended within 0.03 Å of this higher symmetry.", "Neighbours: As has 3 Se (1 at 2.45 and 2 at 2.64 Å) and 2 I at 2.99 Å [AsSe₃I₂ square pyramid]. Se has 3 As (1 at 2.45 and 2 at 2.64 Å). I has 2 As at 2.99 Å (81° apart).", "The strongest bonds, judged by their lengths, form chains, and the shortest contact between those is Se–I at 3.63 Å.", "DFT ends in this structure from a learned potential's guess, which lay near the starting structure.", "Formation energy: −0.174 eV per atom, from grey As (space group R-3m), trigonal Se (space group P3_121) and solid I₂ (space group Cmce).", "Magnetism: no moments survive from a start with parallel spins.", "Band gap (vdW-DF-cx): 0.97 eV, indirect, from a point near k = (0.96, 0, −0.39) to the zone-boundary point k = (0, 0, 0.5). The least direct gap is 1.08 eV, at a point near k = (0.96, 0, −0.44). Spin–orbit coupling, which is left out, may narrow this gap. In our tests on 207 iodides, pooled over methods from PBE and r²SCAN to hybrids and G₀W₀, it took 0.2 eV off the gap in the median, and up to 0.5. Here k is in the reciprocal axes of the conventional cell."]}, "run_times": {"this_calculation": ["VASP, vdW-DF-cx single point, 2 runs (spin-polarised, light settings): 34 s (6 atoms, 36 k-points) and 49 s (12 atoms, 12 k-points) on 16 vCPUs.", "The learned potential PET-OMat, finite-difference Hessian to precondition DFT's relaxation, 6 runs: from 8 s to 13 s (both of those: 6 atoms) on 4 vCPUs (AMD EPYC), summing to 70 s.", "VASP, vdW-DF-cx relaxation, 6 runs: from 53 s (12 atoms, 16 k-points, 3 steps) to 5.9 min (12 atoms, 12 k-points, 11 steps) on 16 vCPUs, summing to 19 min.", "VASP, vdW-DF-cx single point with band energies (6 atoms, 72 k-points, bands at 334 k-points): 2.6 min on 16 vCPUs (AMD EPYC).", "Together these used 6.3 vCPU-hours."]}}